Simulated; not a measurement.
{"formula": "Hf8RhCu3", "space_group": "P4/mmm", "property": "Bader charges", "method": {"name": "r²SCAN, with Bader's analysis of the density", "program": "our DFT code", "known_error": "In our tests on over 100 crystals, our DFT code's and VASP's mean charges of an element differed by 0.01 e in the median, and by about 0.3 e at most, in perchlorates, where our DFT code's match a calculation with all the electrons."}, "notes": ["A Bader charge is not an oxidation state: in a salt it's usually smaller, and in an alloy it also counts how the atoms share the space.", "Our own script averages the atoms' charges, and gives any maximum of the density on a bond between two like atoms of a non-metal or metalloid to those atoms.", "Electrons between the atoms, as in an electride, count as an atom's unless the density has a maximum there.", "The values leave out spin–orbit coupling."], "caution": "Some of these results are doubtful; see the notes after them.", "structure": {"cell": {"a": 3.187, "c": 21.961}, "sites": [["Hf", "2g", 0, 0, 0.1702], ["Hf", "2g", 0, 0, 0.3273], ["Hf", "2h", 0.5, 0.5, 0.0764], ["Hf", "2h", 0.5, 0.5, 0.4216], ["Rh", "1a", 0, 0, 0], ["Cu", "1b", 0, 0, 0.5], ["Cu", "2h", 0.5, 0.5, 0.2488]], "relaxed_in": "r²SCAN", "starting_structure": "a calculated one, made by putting other elements into a structure from the Materials Project or the Crystallography Open Database and relaxing it with the learned potential PET-OMat"}, "values": {"mean_charges_e": {"Hf": null, "Rh": -1.65, "Cu": -1.2}, "mean_basin_volumes_Å3": {"Hf": 17.6, "Rh": 21.7, "Cu": 18.9}, "electrons_outside_the_atoms_per_formula_unit": null}, "ground_state": {"method": "r²SCAN", "program": "our DFT code", "energy_above_hull_meV_per_atom": 3, "magnetic_order": "none"}, "notes_on_the_results": {"notes": ["The density has maxima away from the nuclei, whose 0.92 electrons per formula unit belong to no atom.", "Some are so faint that a small change of the density could remove them. Hf has +0.77 e with them and about +0.66 without, so its charge is not settled."]}, "run_times": {"this_property": ["Our DFT code, r²SCAN single point with Bader charges (12 atoms, 484 k-points): 2.2 min on 4 vCPUs (Intel Xeon)."]}}